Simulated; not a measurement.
{"film": "amorphous Na₂Si₂O₅", "guest": "Ru", "method": "Plane-wave PAW DFT in our DFT code, at Γ, in fixed periodic cells with one added atom of the guest. Many starts were proposed by a learned potential, and r²SCAN found every structure here, with a cutoff of 330 eV, coarse grids and a held total spin. Energies are single points at those structures, with a free spin and the program's search for lower electronic states, in r²SCAN, r²SCAN+rVV10 and PBEsol at 570 eV, and in HSE06 and DD-PBE0 at 510 eV. (The cutoffs are smooth, and the program's warnings quote their upper ends, 10% higher.) Another method may prefer another site, spin or path than r²SCAN's. DD-PBE0 is PBE0 with 1/ε∞ of exact exchange, here 0.44. A full shell with a wide gap was tested for a magnetic state only in r²SCAN. There is no spin–orbit coupling, and no thermal or zero-point term. A cell's highest filled and lowest empty Kohn–Sham levels are given where they lie at the guest, shifted for its images, which can put them outside the gap.", "cells": "The film is modelled by 6 periodic cells, with no surface, which were chosen from 8 for a low energy, a wide gap and few dangling bonds. First the learned potential PET-MAD-S 1.6 quenched them from the melt at a median rate of about 70 K/ps, with springs to keep hot anions from pairing. r²SCAN, in an earlier build of our DFT code, then aged each by keeping whichever of over 100 local disturbances lowered it, and r²SCAN+rVV10 relaxed it to zero stress. This record uses 2 of them.", "check_against_measurements": "We found no measured energy of solution or charge level to check these against. Ten ions' bonds in silica, two silicate glasses and As₂Se₃ were a mean of 3.7% from those in X-ray absorption, and mostly too long, which missed our mark of 3%. The measured ions have compensating charges nearby, which these lack, and six are in a glass of another composition.", "known_errors": "Cells scatter by a median 0.14 eV, and in 10 trials another seed's first search moved the stablest energy by a mean of 0.15 eV (each about 6% of a typical one), and at worst by 0.65 eV. In cells four times as large, 9 energies at charge +1 moved by a mean of 0.02 eV (about 1%), 16 at +2 by 0.10 eV (2%), and 10 at higher charges by 0.25 eV (5%), and at worst by 0.53 eV. About a tenth of charged sites have a potential that is centred away from the guest, and can be further off. VASP's r²SCAN, at the same structures, differed from 21 energies of solution by a mean of 0.04 eV (1.5%). A search twice as hard found a site over 0.1 eV lower for 16 of 81 charges, and ended that much higher for 3. Real films have rarer and deeper sites, and other defects, than a few small cells do, and their density may differ.", "film_alone": {"atoms_in_a_cell": {"Na": 24, "O": 60, "Si": 24}, "density_g_per_cm3": 2.49, "r²SCAN_permittivity_at_Γ_as_a_median_of_three_cells": {"static": 5.92, "optical": 2.27}, "gap_at_Γ_eV": {"r²SCAN": 4.28, "r²SCAN+rVV10": 4.16, "PBEsol": 3.69, "HSE06": 5.36, "DD-PBE0": 8.0}}, "definitions": "An energy of solution is that of moving one atom from its own crystal (hcp Ru, relaxed in each semilocal method on a dense mesh), or from the vacuum, to the lowest site found in a cell. Any electrons go to or from the middle of that method's gap. A real contact sets another Fermi level, and each eV higher adds the charge × 1 eV, so a negative energy needn't mean that the metal dissolves. A charge is the whole cell's, and needn't be the guest's oxidation state. Its images are corrected by Kumagai and Oba's scheme. Charges from −1 to +3 were tried. A learned potential relaxed over 100 starts in a cell, in its voids and its bonds, and at each charge r²SCAN relaxed the lowest few and some others. In cell 1 r²SCAN also started from low sites found there for W, Ir and Ti. In cell 2 r²SCAN also started from low sites found there for Co, Zn and Au. The guest replaces no atom, so a slow reaction with the film could end lower. A charge has values only if r²SCAN leaves no loose electron, hole or spin in the film in at least half of the cells, though the film's own bonds may take up or give a pair of electrons. A level under 0 or over the gap lies in a band. Two of the film's atoms count as bonded up to 0.33 Å over their covalent radii's sum, unless both are Si, Ge, B or P and they share two or more N, O or C neighbours. A bond is listed as broken or made only if their distance also changes by over 0.5 Å, and a metal's contacts with metals, Si or Ge aren't listed.", "stablest_charge_at_mid-gap": {"r²SCAN": "+2", "r²SCAN+rVV10": "+2", "PBEsol": "+2", "HSE06": "+2", "DD-PBE0": "+2"}, "its_mean_energy_of_solution_eV": {"from_its_crystal": {"r²SCAN": 2.71, "r²SCAN+rVV10": 2.62, "PBEsol": 3.41}, "from_the_free_atom": {"r²SCAN": -3.56, "r²SCAN+rVV10": -4.05, "PBEsol": -4.36, "HSE06": -3.63, "DD-PBE0": -4.07}}, "references'_moments_μB": {"the_free_atom": 4.0}, "mean_charge_levels_over_the_valence_edge_eV": {"r²SCAN": {"+3/+2": 0.91, "+2/0": 2.78, "0/−1": 3.19}, "r²SCAN+rVV10": {"+3/+2": 0.91, "+2/0": 2.76, "0/−1": 3.18}, "PBEsol": {"+3/+2": 0.68, "+2/0": 2.4, "0/−1": 2.85}, "HSE06": {"+3/+2": 1.6, "+2/0": 3.65, "0/−1": 4.11}, "DD-PBE0": {"+3/+2": 3.12, "+2/0": 5.38, "0/−1": 5.88}}, "methods_agree_on": {"the_stablest_charge": true, "the_sign_from_its_crystal": true, "the_sign_from_the_free_atom": true}, "by_charge": {"−1": {"mean_from_its_crystal_eV": {"r²SCAN": 5.05, "r²SCAN+rVV10": 5.09, "PBEsol": 5.52}, "mean_from_the_free_atom_eV": {"r²SCAN": -1.23, "r²SCAN+rVV10": -1.58, "PBEsol": -2.24, "HSE06": -0.26, "DD-PBE0": 0.58}, "r²SCAN_lowest_sites": {"cell 1": {"from_its_crystal_eV": 5.04, "charge_correction_in_that_eV": 0.21, "film's_bonds_changed": {"broken": {"Na–O": 24, "Si–O": 2}, "made": {"Na–O": 20, "Si–O": 1}}, "neighbours_Å": "O 2.04, O 2.15, O 2.18, O 2.25", "guest's_Bader_charge_e": 0.54, "cell's_moment_μB": 1.0, "guest's_Hirshfeld_moment_μB": 0.9, "highest_filled_level": {"over_the_film's_valence_edge_eV": 3.6, "share_on_the_guest": 0.8}, "lowest_empty_level": {"over_the_film's_valence_edge_eV": 4.88, "share_on_the_guest": 0.79}, "atoms_within_3.6_Å_of_the_guest_xyz": "O 1.82 -0.01 0.92; O -1.90 -0.11 -1.00; O 0.45 -1.16 -1.79; O -0.40 1.19 1.87; Na 2.20 1.72 -0.64; Si 0.97 -2.49 -1.08; Na 0.43 -0.86 2.89; Si -2.85 -1.18 -0.32; O -2.20 -1.99 0.93; Si 3.00 -0.89 0.19; O 2.27 -2.43 -0.07; O -0.25 -3.36 -0.42; Na -1.99 2.20 -1.66; Si 0.51 2.32 2.53; Na 1.91 0.04 -2.95; Si -1.08 -3.21 1.01; Na -2.15 2.57 1.24"}, "cell 2": {"from_its_crystal_eV": 5.05, "charge_correction_in_that_eV": 0.3, "film's_bonds_changed": {"broken": {"Na–O": 1, "Si–O": 1}, "made": {"Na–O": 1}}, "neighbours_Å": "O 1.96, O 2.13, Si 2.19, O 2.68, Na 3.00, Na 3.43", "guest's_Bader_charge_e": -0.34, "cell's_moment_μB": 1.0, "guest's_Hirshfeld_moment_μB": 0.91, "highest_filled_level": {"over_the_film's_valence_edge_eV": 2.69, "share_on_the_guest": 0.69}, "lowest_empty_level": {"over_the_film's_valence_edge_eV": 4.36, "share_on_the_guest": 0.79}, "atoms_within_3.6_Å_of_the_guest_xyz": "O -0.87 1.68 0.51; O 0.78 -1.80 -0.83; Si 0.33 -0.79 2.01; O -0.40 -0.29 -2.64; Na 2.93 -0.68 -0.01; Si 0.68 -1.58 -2.51; Si 0.35 -3.03 0.29; O 0.69 -2.44 1.80; Si -0.16 2.70 1.57; Na -2.56 0.81 1.95; O -0.93 -0.75 3.15; Na 2.23 2.54 -0.56; O -1.30 -3.17 0.26; O 1.19 2.03 -2.54; O 1.66 -0.38 3.03; Si 0.78 0.74 -3.36; O 0.91 2.11 2.73"}}}, "0": {"mean_from_its_crystal_eV": {"r²SCAN": 3.99, "r²SCAN+rVV10": 3.99, "PBEsol": 4.52}, "mean_from_the_free_atom_eV": {"r²SCAN": -2.28, "r²SCAN+rVV10": -2.69, "PBEsol": -3.25, "HSE06": -1.7, "DD-PBE0": -1.3}, "r²SCAN_lowest_sites": {"cell 1": {"from_its_crystal_eV": 3.85, "film's_bonds_changed": {"broken": {"Na–O": 20, "Si–O": 2}, "made": {"Na–O": 20, "Si–O": 1}}, "neighbours_Å": "O 1.95, O 2.04, O 2.10, O 2.12", "guest's_Bader_charge_e": 1.06, "cell's_moment_μB": 2.0, "guest's_Hirshfeld_moment_μB": 1.7, "highest_filled_level": {"over_the_film's_valence_edge_eV": 1.88, "share_on_the_guest": 0.78}, "lowest_empty_level": {"over_the_film's_valence_edge_eV": 3.24, "share_on_the_guest": 0.77}, "atoms_within_3.6_Å_of_the_guest_xyz": "O 1.82 -0.05 0.71; O -1.86 -0.07 -0.82; O 0.45 -1.19 -1.67; O -0.40 1.10 1.76; Si 0.98 -2.60 -1.11; Na 2.43 1.66 -0.76; Si -2.85 -1.21 -0.29; O -2.20 -2.10 0.91; Si 3.02 -0.99 0.07; Si 0.48 2.23 2.49; O 2.27 -2.52 -0.12; Na 0.08 -1.12 3.27; O -0.25 -3.43 -0.43; Na -2.11 2.20 -1.70; Na 1.90 -0.07 -3.04; Na -2.21 2.54 1.22"}, "cell 2": {"from_its_crystal_eV": 4.14, "film's_bonds_changed": {"broken": {"Na–O": 6, "Si–O": 2}, "made": {"Na–O": 5, "Si–O": 2}}, "neighbours_Å": "O 2.08, O 2.09, Si 2.27, O 2.41, O 2.52", "guest's_Bader_charge_e": 0.36, "cell's_moment_μB": 2.0, "guest's_Hirshfeld_moment_μB": 1.76, "highest_filled_level": {"over_the_film's_valence_edge_eV": 2.33, "share_on_the_guest": 0.72}, "lowest_empty_level": {"over_the_film's_valence_edge_eV": 3.41, "share_on_the_guest": 0.76}, "atoms_within_3.6_Å_of_the_guest_xyz": "O -1.29 1.57 -0.44; O 1.24 -1.68 -0.10; Si 1.62 1.56 -0.33; O -1.96 -1.38 -0.25; O -0.88 0.47 2.31; Na -2.84 0.37 0.77; Na 2.15 -0.72 1.95; Si 1.82 -1.91 -1.59; Si -0.69 3.02 -0.12; O 0.78 -1.20 -2.76; O 0.88 2.99 0.38; Na -0.40 1.52 -2.76; O 1.75 1.90 -1.89; Na -0.51 -3.16 0.05; Si -2.55 -1.57 -1.71; O 3.13 1.50 0.39; O -2.38 -0.16 -2.65"}}}, "+1": {"mean_from_its_crystal_eV": {"r²SCAN": 3.52, "r²SCAN+rVV10": 3.48, "PBEsol": 4.31}, "mean_from_the_free_atom_eV": {"r²SCAN": -2.75, "r²SCAN+rVV10": -3.19, "PBEsol": -3.46, "HSE06": -2.48, "DD-PBE0": -2.65}, "r²SCAN_lowest_sites": {"cell 1": {"from_its_crystal_eV": 3.36, "charge_correction_in_that_eV": 0.21, "film's_bonds_changed": {"broken": {"Na–O": 7, "Si–O": 1}, "made": {"Na–O": 8, "Si–O": 1}}, "neighbours_Å": "O 2.05, O 2.06, O 2.17, O 2.22, Na 2.82, Na 3.29", "guest's_Bader_charge_e": 0.59, "cell's_moment_μB": 1.0, "guest's_Hirshfeld_moment_μB": 0.92, "highest_filled_level": {"over_the_film's_valence_edge_eV": 3.09, "share_on_the_guest": 0.78}, "atoms_within_3.6_Å_of_the_guest_xyz": "O -0.19 2.03 -0.25; O -2.06 -0.01 -0.16; O 2.13 0.40 -0.13; O -0.09 -2.20 0.32; Na 1.35 1.60 1.89; Na 1.49 -2.17 -1.21; Si -2.77 0.48 1.20; Na -2.05 -2.19 -0.83; Si 0.13 2.60 -1.72; Si 2.60 1.87 -0.59; Na -0.20 -0.45 3.25; O -2.02 0.57 2.61; O -0.56 1.70 -2.98; O 1.78 2.39 -1.95; Si 0.02 -3.26 1.47"}, "cell 2": {"from_its_crystal_eV": 3.69, "charge_correction_in_that_eV": 0.24, "film's_bonds_changed": {"broken": {"Na–O": 5}, "made": {"Na–O": 3}}, "neighbours_Å": "O 1.98, O 2.08, O 2.33, Na 3.05, Na 3.26", "guest's_Bader_charge_e": 0.58, "cell's_moment_μB": 3.0, "guest's_Hirshfeld_moment_μB": 2.55, "highest_filled_level": {"over_the_film's_valence_edge_eV": 1.38, "share_on_the_guest": 0.85}, "lowest_empty_level": {"over_the_film's_valence_edge_eV": 2.98, "share_on_the_guest": 0.81}, "atoms_within_3.6_Å_of_the_guest_xyz": "O 1.54 1.14 0.48; O -1.86 -0.72 -0.59; O 0.64 -2.19 -0.45; Si -2.83 0.55 -0.58; Na 2.38 -1.61 0.67; Na -0.31 2.58 -1.60; O -2.70 1.40 0.83; Na -1.16 0.34 3.03; Si 3.00 1.35 -0.17; O 0.85 -1.31 -2.96; Na -1.57 -2.96 -0.13; Si 0.75 -2.66 -1.97; O -2.53 1.61 -1.78"}}}, "+2": {"mean_from_its_crystal_eV": {"r²SCAN": 2.71, "r²SCAN+rVV10": 2.62, "PBEsol": 3.41}, "mean_from_the_free_atom_eV": {"r²SCAN": -3.56, "r²SCAN+rVV10": -4.05, "PBEsol": -4.36, "HSE06": -3.63, "DD-PBE0": -4.07}, "r²SCAN_lowest_sites": {"cell 1": {"from_its_crystal_eV": 2.46, "charge_correction_in_that_eV": 0.88, "film's_bonds_changed": {"broken": {"Na–O": 21, "Si–O": 1}, "made": {"Na–O": 21, "Si–O": 1}}, "neighbours_Å": "O 1.99, O 2.01, O 2.06, O 2.13, Na 3.01", "guest's_Bader_charge_e": 1.1, "cell's_moment_μB": 2.0, "guest's_Hirshfeld_moment_μB": 1.72, "highest_filled_level": {"over_the_film's_valence_edge_eV": 1.38, "share_on_the_guest": 0.8}, "lowest_empty_level": {"over_the_film's_valence_edge_eV": 2.72, "share_on_the_guest": 0.75}, "atoms_within_3.6_Å_of_the_guest_xyz": "O -0.30 1.92 -0.41; O -2.00 -0.12 -0.12; O 2.01 0.48 0.00; O -0.03 -2.10 0.37; Na 0.56 0.65 2.89; Si -2.73 0.35 1.26; Si 0.11 2.45 -1.88; Na 1.50 -2.44 -1.20; Si 2.53 1.87 -0.62; O -1.86 0.52 2.58; Na -2.13 -2.35 -0.68; O 1.74 2.15 -2.09; O -0.66 1.57 -3.08; Si 0.06 -3.16 1.55"}, "cell 2": {"from_its_crystal_eV": 2.96, "charge_correction_in_that_eV": 0.8, "film's_bonds_changed": {"broken": {"Na–O": 28, "Si–O": 1}, "made": {"Na–O": 24, "Si–O": 1}}, "neighbours_Å": "O 2.00, O 2.01, O 2.01, O 2.03, Na 3.23", "guest's_Bader_charge_e": 1.11, "cell's_moment_μB": 2.0, "guest's_Hirshfeld_moment_μB": 1.69, "highest_filled_level": {"over_the_film's_valence_edge_eV": 1.19, "share_on_the_guest": 0.77}, "lowest_empty_level": {"over_the_film's_valence_edge_eV": 2.44, "share_on_the_guest": 0.74}, "atoms_within_3.6_Å_of_the_guest_xyz": "O 0.56 1.79 0.70; O -0.39 -1.72 -0.96; O -1.69 0.64 -0.87; O 1.55 -0.76 1.07; Si 1.64 2.62 -0.16; Na 1.95 -2.32 -0.65; Na -2.25 0.47 2.26; Si 1.43 -1.56 2.45; Si -0.45 -2.19 -2.51; Na -2.48 -2.27 -0.01; O 1.20 2.74 -1.77; Na -0.91 1.84 -2.81; Si -3.21 0.72 -1.28"}}}, "+3": {"mean_from_its_crystal_eV": {"r²SCAN": 3.94, "r²SCAN+rVV10": 3.8, "PBEsol": 4.57}, "mean_from_the_free_atom_eV": {"r²SCAN": -2.33, "r²SCAN+rVV10": -2.87, "PBEsol": -3.19, "HSE06": -2.55, "DD-PBE0": -3.19}, "r²SCAN_lowest_sites": {"cell 1": {"from_its_crystal_eV": 3.71, "charge_correction_in_that_eV": 2.19, "film's_bonds_changed": {"broken": {"Na–O": 22, "Si–O": 1}, "made": {"Na–O": 19, "Si–O": 1}}, "neighbours_Å": "O 1.92, O 1.95, O 1.98, O 2.03, Na 3.24", "guest's_Bader_charge_e": 1.56, "cell's_moment_μB": 3.0, "guest's_Hirshfeld_moment_μB": 2.39, "highest_filled_level": {"over_the_film's_valence_edge_eV": -1.04, "share_on_the_guest": 0.7}, "lowest_empty_level": {"over_the_film's_valence_edge_eV": 0.5, "share_on_the_guest": 0.78}, "atoms_within_3.6_Å_of_the_guest_xyz": "O -0.34 1.83 -0.49; O -1.94 -0.17 -0.06; O 1.92 0.45 -0.05; O 0.07 -1.99 0.36; Si -2.75 0.33 1.29; Si 0.10 2.43 -1.94; Si 2.52 1.85 -0.67; O -1.86 0.51 2.58; Na 0.51 0.58 3.14; Na 1.51 -2.61 -1.27; Na -2.16 -2.40 -0.70; O 1.73 2.13 -2.12; Si 0.10 -3.12 1.53; O -0.67 1.59 -3.14"}, "cell 2": {"from_its_crystal_eV": 4.17, "charge_correction_in_that_eV": 2.04, "film's_bonds_changed": {"broken": {"Na–O": 29, "Si–O": 1}, "made": {"Na–O": 26, "Si–O": 1}}, "neighbours_Å": "O 1.93, O 1.94, O 1.95, O 1.96, Na 3.30", "guest's_Bader_charge_e": 1.55, "cell's_moment_μB": 3.0, "guest's_Hirshfeld_moment_μB": 2.29, "lowest_empty_level": {"over_the_film's_valence_edge_eV": 0.56, "share_on_the_guest": 0.74}, "atoms_within_3.6_Å_of_the_guest_xyz": "O -0.19 -1.65 -0.97; O -1.67 0.60 -0.76; O 0.53 1.77 0.60; O 1.48 -0.75 1.05; Si 1.67 2.64 -0.18; Si 1.46 -1.59 2.44; Na 2.01 -2.49 -0.66; Na -2.32 0.36 2.32; Si -0.40 -2.20 -2.51; O 1.28 2.72 -1.79; Si -3.20 0.67 -1.25"}}}}, "doubts": ["The cells are too small for a higher charge, which may be stabler."], "run_times": ["the guest's starting places, by geometry alone, 2 runs: 8 to 9 s each on 4 vCPUs (AMD EPYC).", "relaxations with a learned potential, and not DFT, 20 runs (109 atoms): 8 to 48 s each on one shared H100.", "relaxations at each charge, in r²SCAN at the searches' cutoff, in our DFT code, 2 runs (109 atoms): 5,628 to 6,360 s each on 16 vCPUs (Intel Xeon, Intel Xeon 6975P-C).", "relaxations at each charge, in r²SCAN at the searches' cutoff, in our DFT code, 11 runs (109 atoms): 558 to 2,958 s each on 4 vCPUs (AMD EPYC, AMD EPYC 9755).", "relaxations of the film with the guest taken out, in r²SCAN at the searches' cutoff, in our DFT code, 8 runs (108 atoms): 199 to 821 s each on 4 vCPUs (AMD EPYC, AMD EPYC 9755, Intel Xeon).", "single points in r²SCAN, with the search for lower states, in our DFT code, 8 runs (108 atoms): 101 to 309 s each on 8 vCPUs (AMD EPYC 9755).", "single points in r²SCAN, then r²SCAN+rVV10, then PBEsol, with the search for lower states, in our DFT code, 12 runs (108 to 109 atoms): 43 to 832 s each on 8 vCPUs (AMD EPYC, AMD EPYC 9755, Intel Xeon).", "single points in HSE06, then DD-PBE0, with the search for lower states, in our DFT code, 2 runs (108 atoms): 13 to 14 s each on one H200.", "single points in HSE06, then DD-PBE0, with the search for lower states, in our DFT code, 10 runs (109 atoms): 30 to 63 s each on one H100.", "the free atom in r²SCAN, in our DFT code (1 atoms): 29 s on 8 vCPUs (AMD EPYC).", "the free atom in r²SCAN+rVV10, in our DFT code (1 atoms): 34 s on 8 vCPUs (AMD EPYC).", "the free atom in PBEsol, in our DFT code (1 atoms): 9 s on 8 vCPUs (AMD EPYC).", "the free atom in HSE06, in our DFT code (1 atoms): 70 s on 8 vCPUs (AMD EPYC).", "the free atom in DD-PBE0, in our DFT code (1 atoms): 159 s on 8 vCPUs (Intel Xeon).", "the guest's own crystal, relaxed in r²SCAN, in our DFT code (2 atoms): 16 s on 8 vCPUs (AMD EPYC).", "the guest's own crystal, relaxed in r²SCAN+rVV10, in our DFT code (2 atoms): 17 s on 8 vCPUs (AMD EPYC).", "the guest's own crystal, relaxed in PBEsol, in our DFT code (2 atoms): 9 s on 8 vCPUs (AMD EPYC)."]}